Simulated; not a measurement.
{"formula": "Mg3Fe4V6O24", "space_group": "P-1", "property": "refractive index and optical absorption", "method": {"name": "r²SCAN+U by independent particles, moved to HSE06's gap, without excitons, local fields, phonons or spin–orbit coupling", "program": "dft", "known_error": "We have no test on magnets, and in our tests on 54 other crystals with direct gaps over 1.2 eV, it missed the refractive index measured below the gap by 3% on average."}, "notes": ["In a magnet one shift for all transitions is crude, and those within an ion's own shell, which colour many such crystals, are missing.", "The onsets share the error of HSE06's gap. In our tests on 44 magnetic insulators of 3d metals, HSE06 missed the measured gap, mostly an edge of absorption, by 0.7 eV on average, and was usually too wide.", "Coordinates of k are in the reciprocal axes of the conventional cell.", "The remaining notes are on the crystal's structure and ground state.", "In our tests on oxides, the gap in r²SCAN with a U missed measured ones by 0.5 eV on average, and was about as often too wide as too narrow.", "r²SCAN+U can choose the wrong magnetic order, or give one to a crystal that really has none."], "values": {"refractive_index_at_long_wavelengths": 2.09, "electronic_permittivity": 4.38, "refractive_index_at_589_nm": 2.18, "refractive_index_at_589_nm_by_polarisation": {"at 45° from a": 2.15, "at 23° from b": 2.18, "at 44° from c": 2.21}, "birefringence_at_long_wavelengths": 0.063, "birefringence_at_589_nm": 0.07, "abbe_number": 17, "onset_of_direct_absorption_at_1_per_μm_eV": 3.71, "onset_above_band_gap_eV": 0.02, "onset_of_direct_absorption_at_10_per_μm_eV": 3.95, "direct_absorption_at_589_nm_per_μm": 0, "efficiency_of_an_ideal_solar_cell_0.5_μm_thick_by_direct_absorption_percent": 0.5}, "structure": {"cell": {"a": 6.657, "b": 8.053, "c": 9.738, "alpha": 105.12, "beta": 106.13, "gamma": 101.99}, "sites": [["Mg", "1a", 0, 0, 0], ["Mg", "2i", 0.2784, 0.7967, 0.2902], ["Fe", "2i", 0.0495, 0.7133, 0.5168], ["Fe", "2i", 0.3804, 0.4552, 0.1107], ["V", "2i", 0.0997, 0.5916, 0.8322], ["V", "2i", 0.225, 0.1559, 0.7739], ["V", "2i", 0.3953, 0.2271, 0.3707], ["O", "2i", 0.0123, 0.2142, 0.6666], ["O", "2i", 0.0692, 0.5518, 0.6421], ["O", "2i", 0.1194, 0.8017, 0.9141], ["O", "2i", 0.1313, 0.5357, 0.1527], ["O", "2i", 0.1866, 0.9384, 0.6922], ["O", "2i", 0.219, 0.1997, 0.9583], ["O", "2i", 0.2325, 0.2796, 0.4689], ["O", "2i", 0.2584, 0.0184, 0.2349], ["O", "2i", 0.332, 0.5361, 0.9225], ["O", "2i", 0.3589, 0.7692, 0.4995], ["O", "2i", 0.4425, 0.3753, 0.2789], ["O", "2i", 0.473, 0.2684, 0.7719]], "relaxed_in": "r²SCAN+U (U = 2.5 eV on Fe and 1 eV on V)", "starting_structure": "a calculated one from the Materials Project"}, "ground_state": {"method": "r²SCAN+U", "program": "dft", "energy_above_hull_meV_per_atom": 2, "magnetic_order": "antiferromagnetic"}, "notes_on_the_results": {"notes": ["Every transition is moved up by 1.02 eV, which makes the least direct gap 3.71 eV, as in HSE06. That is also its band gap, to within 0.02 eV.", "The transition across r²SCAN+U's least direct gap, at the zone-boundary point k = (0.5, 0, −0.5), is weak: its Kane energy 2|p|²/m is 0.07 eV, as a mean over polarisations. The first transition at that point whose mean Kane energy is 1 eV or more lies 1.90 eV higher.", "Some polarisation reaches 1 per μm at 3.71 eV, and at 3.82 eV all of them do, a spread of 0.11 eV. The first polarisation lies at 34° from b and the last at 49° from b, 71° apart.", "Up to 11 eV, the mean ε₂, smoothed, has a peak of 5.3 at 5.6 eV."]}, "run_times": {"this_property": ["HSE06 single point with band energies (37 atoms, 18 k-points, bands at 2 k-points, spin-polarised): 2.7 min on 16 vCPUs (AMD EPYC).", "r²SCAN+U single point with independent-particle optics, 2 runs (37 atoms, 96 k-points, spin-polarised): 8.0 min (1 k-point for the optics, 106 empty bands) and 49 min (153 empty bands) on 16 vCPUs (AMD EPYC).", "Together these used 16 vCPU-hours."]}}